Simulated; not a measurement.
{"material": "amorphous SiO₂/largely crystalline HfO₂ with an oxide layer of 50% La and 50% Y", "family": "dipole layers between amorphous silica and largely crystalline hafnia", "design": {"dopant": "Y", "codopant": "La", "share": 50}, "added_cations_1e14_per_cm2": {"La": 3.63, "Y": 3.63}, "method": "Learned potentials made this structure. NEP89 quenched the two films, and PET-MAD relaxed them, and then, with every mass set to 25 u, melted the middle of the stack at 5000 K, held it at 3200 K for 4.5 ps, cooled it to 1400 K in 9 ps and then to 100 K, and relaxed it. r²SCAN at 500 eV (PAW, Γ point, dipole correction) then relaxed it for up to 12 steps, towards 0.12 eV/Å. Atoms tagged 0 stayed where the potentials put them, and those tagged 2 moved as one body. The undoped stacks' and crystalline oxides' values were calculated beforehand in the DFT code, with the same PAW files. A threshold shift is the vacuum step of a blank, which is the same stack with a layer of HfO₂, less this stack's.", "check_against_measurements": "This method missed its check: for six elements, differences between mean shifts were 0.32 V off, where 0.25 was allowed and predicting no change gives 0.44. That supports a large change's direction, and not its size. The other quantities are unchecked. Measured with Y alone, in other stacks: −0.14 V for 0.1 nm of its oxide, and −0.22 V for 0.7 nm (Zheng et al., IEEE Transactions on Electron Devices, 2022).", "limits": "There is no silicon channel, gate metal or fixed charge, and the layer was put at the interface by hand. The potentials have no explicit long-range electrostatics. PET-MAD's energies favour large dipoles more than r²SCAN's do, so it probably exaggerates differences between layers. The slab's free faces can set its gap. The melt's height is fixed by an assumed volume for each oxide, which the added thickness mostly repeats.", "note": "This is one small glass. Its step scatters from glass to glass by 0.6 to 1.2 V, depending on the layer, so only the mean of many is a prediction. A state's shares are as the DFT code divides it among the atoms, and another division would give other shares.", "zero_of_the_shifts": "The blank only adds HfO₂ to HfO₂, which should shift nothing, yet its vacuum step lies 0.26 ± 0.05 V from that of the stack with no layer, for an unknown cause. So the zero of these shifts is unsure by about that much, and those from the blank were mostly more negative than the measured ones.", "threshold_shift_of_all_cells_V": {"mean": -0.47, "standard_error": 0.073, "cells": 127, "mean_from_the_stack_with_no_layer": -0.209}, "r2SCAN": {"vacuum_step_hafnia_less_silica_eV": -1.44, "slab_gap_eV": 4.076, "highest_filled_state_shares": {"O": 0.88, "Si": 0.0, "Hf": 0.03, "Y": 0.01, "La": 0.08}, "lowest_empty_state_shares": {"O": 0.39, "Si": 0.0, "Hf": 0.61, "Y": 0.0, "La": 0.0}, "threshold_shift_V": -0.061, "largest_force_left_eV_per_angstrom": 0.091, "dopants": {"La": {"effective_coordination_number": 4.96, "oxygen_bond_angstrom": 2.391, "share_of_its_oxygens_on_Si": 0.57, "share_of_its_oxygens_on_Hf": 0.43}, "Y": {"effective_coordination_number": 5.52, "oxygen_bond_angstrom": 2.281, "share_of_its_oxygens_on_Si": 0.55, "share_of_its_oxygens_on_Hf": 0.45}}, "Si_O_Si_bridges": 40, "oxygens_on_one_Si": 16, "O_O_bonds": 0}, "structure_from_the_learned_potentials": {"cell_angstrom": [10.5, 10.5, 29.0], "elements": "O Si O O O O Si O O O Si O O O Si O O Si O Si O Si O O O Si O Si Si O Si Si O O O O Si O O O O O Si O O O O O Si Si Si Si O O O O O O O O Si O O Si Si Si O O Si O Si O O Hf O Hf Hf Hf Hf O Hf O Hf Hf O O Hf O Hf O Hf O Hf O O Hf O O O Hf O Hf O O O O O O O O O O Hf O O O O O O O O O O O Hf Hf Hf O Hf O O Hf O O O O Hf O Hf O Hf O O O O Y La O La O O O O O O La La Y Y O O O Y O", "tags": "01010000100110100100010101110100001000111101111011010101101111101001001111221122122112121211222211111221222112212122211112221221111212111222212111111111111111111111", "positions_angstrom": [[2.121, 7.28, 5.158], [5.974, 8.418, 9.851], [10.264, 1.556, 7.893], [5.106, 6.328, 14.112], [2.691, 8.242, 7.648], [8.355, 8.876, 6.713], [4.831, 10.38, 6.042], [0.05, 10.174, 5.932], [9.808, 4.67, 14.066], [6.27, 8.581, 8.281], [0.687, 0.964, 6.67], [3.742, 10.028, 12.134], [1.549, 2.454, 9.709], [10.127, 7.461, 5.529], [2.987, 7.149, 10.659], [0.096, 8.623, 7.945], [5.405, 4.219, 6.308], [4.863, 5.245, 10.091], [1.073, 3.748, 7.498], [0.381, 2.865, 8.652], [3.674, 9.359, 5.464], [9.882, 4.381, 11.093], [3.021, 3.514, 5.635], [6.633, 8.006, 13.113], [0.8, 4.905, 5.174], [4.698, 2.921, 11.876], [7.525, 5.681, 13.141], [8.376, 4.335, 13.432], [0.868, 6.426, 5.742], [9.399, 9.978, 12.154], [1.425, 3.586, 5.923], [3.498, 0.993, 8.264], [4.831, 1.484, 5.568], [4.603, 10.494, 7.634], [7.25, 7.7, 10.483], [6.742, 6.724, 6.551], [9.913, 8.779, 6.483], [4.023, 2.496, 7.867], [3.505, 0.661, 9.825], [3.089, 2.752, 11.947], [0.226, 9.494, 16.153], [9.889, 5.949, 11.444], [6.857, 8.356, 6.795], [3.289, 5.605, 10.189], [2.608, 7.186, 12.225], [9.835, 3.758, 9.569], [4.385, 7.922, 10.153], [1.055, 6.288, 7.361], [4.249, 5.404, 15.163], [6.141, 6.49, 12.838], [1.317, 7.613, 8.251], [0.501, 8.664, 14.821], [0.813, 2.128, 5.52], [5.524, 5.957, 11.448], [2.126, 0.716, 7.412], [5.371, 1.49, 11.494], [5.089, 3.713, 10.502], [6.137, 9.443, 5.799], [8.626, 3.643, 11.923], [1.615, 7.526, 9.83], [4.559, 0.177, 10.967], [0.787, 3.842, 11.78], [5.358, 3.275, 13.266], [5.452, 5.758, 6.921], [0.061, 0.342, 12.957], [3.242, 7.932, 6.13], [4.287, 6.706, 6.315], [5.909, 9.927, 10.467], [4.372, 2.923, 6.324], [5.309, 5.519, 8.528], [1.637, 2.51, 11.33], [9.904, 7.762, 14.013], [7.695, 3.246, 14.424], [7.818, 5.753, 18.451], [2.563, 3.265, 21.821], [4.313, 4.679, 22.307], [4.31, 5.819, 18.475], [9.55, 2.967, 19.645], [4.313, 9.926, 22.32], [6.068, 5.791, 22.026], [6.041, 8.371, 19.722], [9.562, 3.261, 21.825], [0.813, 4.676, 22.307], [2.681, 8.561, 19.672], [9.919, 6.786, 18.662], [2.563, 0.539, 22.024], [9.429, 8.404, 19.746], [4.312, 8.552, 23.792], [0.627, 0.267, 17.695], [7.809, 3.304, 23.779], [5.849, 2.279, 15.207], [6.33, 9.566, 18.046], [9.564, 2.01, 23.408], [2.562, 8.513, 21.837], [4.31, 3.307, 23.777], [0.814, 9.924, 22.32], [9.336, 9.681, 18.219], [7.756, 7.206, 19.927], [9.415, 4.263, 18.14], [0.836, 5.424, 18.215], [7.928, 6.214, 16.561], [7.815, 4.677, 22.31], [0.813, 6.111, 23.837], [7.652, 1.922, 19.787], [4.314, 0.868, 23.837], [6.06, 3.266, 21.823], [6.061, 8.514, 21.837], [6.602, 1.565, 17.039], [7.878, 4.383, 20.202], [0.814, 0.867, 23.838], [0.816, 3.305, 23.777], [0.857, 4.665, 16.375], [2.564, 7.258, 23.416], [4.287, 4.423, 20.218], [7.819, 6.11, 23.84], [9.563, 0.534, 22.029], [6.065, 0.539, 22.026], [0.793, 9.287, 20.15], [9.414, 1.651, 17.934], [4.686, 9.171, 15.886], [0.982, 1.815, 19.424], [9.564, 5.789, 22.022], [9.561, 8.51, 21.835], [4.313, 6.112, 23.836], [5.984, 3.159, 19.721], [7.812, 9.924, 22.322], [6.064, 2.015, 23.407], [0.812, 4.366, 20.053], [2.62, 2.947, 19.742], [4.318, 7.215, 19.938], [4.343, 1.987, 19.198], [2.564, 2.015, 23.406], [4.356, 9.706, 20.13], [2.562, 5.791, 22.021], [2.456, 9.924, 18.127], [1.146, 1.733, 16.456], [7.769, 0.488, 18.402], [7.814, 0.865, 23.842], [9.565, 7.257, 23.416], [0.814, 8.552, 23.792], [6.065, 7.26, 23.418], [4.881, 4.045, 15.757], [7.809, 8.551, 23.793], [1.749, 7.625, 14.926], [4.131, 6.332, 16.476], [4.473, 0.193, 17.441], [7.636, 1.175, 12.542], [2.764, 4.169, 18.128], [6.591, 7.904, 15.984], [4.056, 1.55, 15.784], [6.059, 4.517, 18.312], [9.734, 1.369, 13.882], [6.455, 0.669, 14.211], [6.017, 7.003, 18.166], [2.853, 4.921, 14.48], [3.573, 8.839, 13.955], [9.672, 3.066, 15.947], [8.723, 7.82, 12.051], [2.66, 3.253, 16.072], [0.969, 1.167, 11.89], [7.757, 9.746, 20.213], [2.274, 6.82, 18.606], [1.077, 5.97, 13.577], [1.076, 9.822, 13.74]]}, "structure_after_r2SCAN": {"cell_angstrom": [10.5, 10.5, 29.0], "elements": "O Si O O O O Si O O O Si O O O Si O O Si O Si O Si O O O Si O Si Si O Si Si O O O O Si O O O O O Si O O O O O Si Si Si Si O O O O O O O O Si O O Si Si Si O O Si O Si O O Hf O Hf Hf Hf Hf O Hf O Hf Hf O O Hf O Hf O Hf O Hf O O Hf O O O Hf O Hf O O O O O O O O O O Hf O O O O O O O O O O O Hf Hf Hf O Hf O O Hf O O O O Hf O Hf O Hf O O O O Y La O La O O O O O O La La Y Y O O O Y O", "tags": "01010000100110100100010101110100001000111101111011010101101111101001001111221122122112121211222211111221222112212122211112221221111212111222212111111111111111111111", "positions_angstrom": [[2.121, 7.28, 5.158], [5.915, 8.287, 9.822], [10.264, 1.556, 7.893], [5.009, 6.107, 14.055], [2.691, 8.242, 7.648], [8.355, 8.876, 6.713], [4.831, 10.38, 6.042], [0.05, 10.174, 5.932], [9.703, 4.481, 14.006], [6.27, 8.581, 8.281], [0.687, 0.964, 6.67], [3.678, 9.92, 12.105], [1.557, 2.428, 9.68], [10.127, 7.461, 5.529], [2.941, 7.028, 10.603], [0.096, 8.623, 7.945], [5.405, 4.219, 6.308], [4.77, 5.122, 10.021], [1.073, 3.748, 7.498], [0.381, 2.865, 8.652], [3.674, 9.359, 5.464], [9.827, 4.249, 11.088], [3.021, 3.514, 5.635], [6.516, 7.806, 13.051], [0.8, 4.905, 5.174], [4.642, 2.797, 11.8], [7.417, 5.495, 13.071], [8.271, 4.162, 13.384], [0.868, 6.426, 5.742], [9.31, 9.815, 11.98], [1.425, 3.586, 5.923], [3.498, 0.993, 8.264], [4.831, 1.484, 5.568], [4.603, 10.494, 7.634], [7.152, 7.478, 10.412], [6.742, 6.724, 6.551], [9.913, 8.779, 6.483], [4.023, 2.496, 7.867], [3.472, 0.573, 9.802], [3.038, 2.587, 11.942], [0.094, 9.275, 15.974], [9.866, 5.811, 11.44], [6.857, 8.356, 6.795], [3.199, 5.505, 10.051], [2.592, 6.985, 12.168], [9.801, 3.711, 9.544], [4.323, 7.819, 10.095], [1.055, 6.288, 7.361], [4.098, 5.142, 15.021], [6.029, 6.291, 12.778], [1.317, 7.613, 8.251], [0.379, 8.448, 14.653], [0.813, 2.128, 5.52], [5.39, 5.802, 11.397], [2.126, 0.716, 7.412], [5.328, 1.378, 11.407], [4.966, 3.579, 10.404], [6.137, 9.443, 5.799], [8.544, 3.505, 11.856], [1.574, 7.5, 9.828], [4.51, 0.049, 10.942], [0.714, 3.673, 11.786], [5.336, 3.156, 13.167], [5.452, 5.758, 6.921], [-0.014, 0.144, 12.79], [3.242, 7.932, 6.13], [4.287, 6.706, 6.315], [5.875, 9.768, 10.513], [4.372, 2.923, 6.324], [5.309, 5.519, 8.528], [1.595, 2.37, 11.296], [9.738, 7.576, 13.901], [7.612, 3.038, 14.345], [7.712, 5.39, 18.251], [2.462, 2.857, 21.616], [4.212, 4.271, 22.101], [4.204, 5.451, 18.269], [9.454, 2.602, 19.463], [4.212, 9.518, 22.115], [5.966, 5.383, 21.821], [5.936, 7.995, 19.508], [9.461, 2.854, 21.62], [0.712, 4.269, 22.101], [2.575, 8.186, 19.47], [9.817, 6.413, 18.477], [2.462, 0.131, 21.819], [9.332, 8.024, 19.542], [4.211, 8.145, 23.587], [0.545, -0.066, 17.566], [7.708, 2.896, 23.574], [5.783, 2.045, 15.123], [6.247, 9.234, 17.865], [9.463, 1.603, 23.203], [2.461, 8.105, 21.631], [4.208, 2.899, 23.572], [0.713, 9.517, 22.115], [9.231, 9.306, 18.029], [7.648, 6.838, 19.716], [9.318, 3.897, 17.958], [0.733, 5.052, 18.033], [7.857, 5.864, 16.372], [7.714, 4.269, 22.105], [0.711, 5.703, 23.632], [7.562, 1.546, 19.64], [4.212, 0.46, 23.632], [5.959, 2.859, 21.617], [5.959, 8.107, 21.632], [6.52, 1.295, 16.933], [7.769, 4.008, 19.996], [0.712, 0.459, 23.633], [0.715, 2.898, 23.572], [0.772, 4.31, 16.196], [2.462, 6.85, 23.211], [4.192, 4.034, 20.014], [7.717, 5.703, 23.635], [9.462, 0.126, 21.824], [5.964, 0.132, 21.821], [0.69, 8.927, 19.944], [9.33, 1.287, 17.78], [4.68, 8.85, 15.733], [0.893, 1.44, 19.264], [9.463, 5.381, 21.817], [9.46, 8.103, 21.63], [4.212, 5.704, 23.631], [5.893, 2.779, 19.507], [7.71, 9.517, 22.117], [5.962, 1.607, 23.202], [0.711, 3.983, 19.868], [2.534, 2.577, 19.543], [4.225, 6.84, 19.728], [4.245, 1.61, 19.002], [2.463, 1.608, 23.201], [4.26, 9.322, 19.926], [2.461, 5.383, 21.816], [2.374, 9.547, 17.925], [1.096, 1.393, 16.339], [7.686, 0.13, 18.251], [7.712, 0.458, 23.637], [9.464, 6.849, 23.211], [0.712, 8.145, 23.587], [5.964, 6.852, 23.212], [4.748, 3.79, 15.628], [7.707, 8.143, 23.588], [1.611, 7.403, 14.785], [3.86, 6.026, 16.344], [4.384, -0.143, 17.274], [7.576, 1.037, 12.38], [2.654, 3.801, 17.94], [6.619, 7.649, 15.803], [4.001, 1.246, 15.624], [5.96, 4.151, 18.111], [9.681, 1.169, 13.738], [6.424, 0.507, 14.07], [5.914, 6.642, 17.939], [2.743, 4.646, 14.282], [3.482, 8.611, 13.857], [9.598, 2.713, 15.784], [8.622, 7.655, 11.957], [2.565, 2.926, 15.861], [0.916, 0.998, 11.763], [7.662, 9.366, 20.019], [2.141, 6.44, 18.479], [0.969, 5.738, 13.467], [0.965, 9.586, 13.561]]}, "run_times": ["melt and quench of 2 cells with the learned potential PET-MAD, 64 runs (164 atoms): 2,555 to 6,030 s each on 4 vCPUs (AMD EPYC, Intel Xeon).", "r²SCAN relaxation, 128 runs (164 atoms): 91 to 1,056 s each on 16 vCPUs (AMD EPYC, Intel Xeon).", "HSE06 single point, 4 runs (164 atoms): 394 to 1,043 s each on 16 vCPUs (AMD EPYC, Intel Xeon)."]}